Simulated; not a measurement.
{"formula": "MgSiP2", "space_group": "Pna2_1", "property": "spin–orbit splittings at the band edges", "method": {"name": "r²SCAN with spin–orbit coupling", "program": "dft", "known_error": "In our tests on 11 semiconductors with no atom heavier than tellurium, r²SCAN's split-off energies were typically 5% under the measured ones (in Carrier and Wei, arXiv:cond-mat/0403409), while its gaps are usually too narrow, and its spin splittings have had only one test against measurement (Sakano et al., arXiv:1205.3005)."}, "notes": ["The bands, and so the gap, were made self-consistent with spin–orbit coupling, with no atom moved.", "Coordinates of k are in the reciprocal axes of the conventional cell.", "The remaining notes are on the crystal's structure and ground state.", "The gap in r²SCAN is typically 20 to 30% too narrow, by our tests."], "structure": {"cell": {"a": 6.572, "b": 8.043, "c": 6.348}, "sites": [["Mg", "4a", 0.0886, 0.1206, 0], ["Si", "4a", 0.0696, 0.6261, 0.0039], ["P", "4a", 0.052, 0.6073, 0.3595], ["P", "4a", 0.1026, 0.1456, 0.3999]], "relaxed_in": "r²SCAN", "starting_structure": "a calculated one from the Alexandria database"}, "values": {"r²SCAN_gap_without_the_coupling_eV": 2.12, "r²SCAN_gap_with_the_coupling_eV": 2.12, "valence_top_at": "Γ", "conduction_bottom_at": "near k = (0.47, 0, 0)", "valence_spin_splitting_meV": 0, "valence_spin_splitting_coefficient_α_eV_Å": 0.06, "conduction_spin_splitting_meV": 0}, "measured": ["Measured on MgSiP2 (chalcopyrite, I-42d): band gap 2.34 eV (UV-vis-NIR transmittance).", "Measured on MgSiP2 (chalcopyrite, I-42d): band gap 2.03 eV."], "ground_state": {"method": "r²SCAN", "program": "dft", "energy_above_hull_meV_per_atom": 0, "magnetic_order": "none"}, "notes_on_the_results": {"notes": ["Without the coupling, neither edge is a threefold level that lies clear of the other bands, so no split-off energy is given.", "Spins at the valence edge: the band's two branches lie within 1 meV of each other. Near Γ they part by 2αk, with a linear coefficient α of 0.06 eV Å along [1 0 0] and next to nothing across it. The spins keep mostly to one axis, along [0 1 0]. Their component along it makes up 100% of their squared length, with each direction of k weighted by its splitting squared.", "Spins at the conduction edge: the band's two branches lie within 1 meV of each other. The edge lies 0.030 Å⁻¹ from the zone-boundary point k = (0.5, 0, 0), where time reversal makes them meet, and 13 meV lower than the band there. That is more than the splitting, so the edge has been moved by something else, and no Rashba coefficient describes it."]}, "run_times": {"this_property": ["r²SCAN+SOC single point with band energies (16 atoms, 36 k-points, with a search for the band edges): 3.1 min on 16 vCPUs (AMD EPYC)."]}}